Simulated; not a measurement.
{"title": "Diffusion of La through Mo₃Al, by Mo vacancies", "series": ["Guests in Mo₃Al, on the Mo site", "La in intermetallic compounds, on a host atom's site"], "method": "Plane-wave PAW DFT in our DFT code, in a neutral periodic cell of the ideal crystal, of fixed size, at 0 K, with no zero-point energy or spin–orbit coupling. The learned potentials PET-MAD-S 1.6 and PET-OMat-S 1.0 proposed starting structures, and give none of the values. r²SCAN relaxed them with quicker settings: a 2×2×2 k-mesh, a smearing of 0.2 eV, coarser grids, larger cores for a host's late metals, and plane waves that fade out around 390 eV. r²SCAN's energies are single points at those structures, on a 5×5×5 mesh (interpolated from a coarser one) with that cutoff at 450 eV and a search for lower electronic and magnetic states, and are extrapolated from a smearing of 0.1 eV to none. PBEsol, RPBE and optB86b-vdW gave single points on the coarse mesh, with spin only where r²SCAN has moments and with those structures stretched to each one's own lattice, and take r²SCAN's correction for the mesh.", "search": "As the barrier was high, each potential led a search of its own. In the one that is kept, the potential found 13 forms and tried 79 paths between them. Over both, r²SCAN made 34 relaxations, screened the saddles that could matter by single points, and made 20 climbing-image elastic bands, from bent starts. No saddle's vibrations were calculated. The search allows one vacancy, within 4.7 Å of the guest, and at most one host atom on a wrong site, so it leaves out clusters of vacancies. This is diffusion through the perfect lattice, while in a real film grain boundaries are often much faster.", "definitions": "The migration barrier is the highest saddle of the lowest path found on which the guest can travel without end, over the defect's lowest form. The pair has to travel as a whole, so the vacancy must also get round the guest, or leave it and come back. A binding energy is positive where the two attract. The activation energies are the highest saddle over the lone guest on its site, with and without the cost of making the vacancy, and hold at low temperature while few guests are paired. But where a vacancy costs less than the binding energy, most guests on these sites are paired in equilibrium, so the one with equilibrium vacancies counts from the pair, and equals the migration barrier. Clusters aren't allowed for. A guest that prefers another sort of site has to pay that difference too. A removed host atom goes to a reservoir at either of two limits. Each is where the host meets that pure element (body-centred cubic Mo; face-centred cubic Al) or, if that comes first, where the other element's vacancies cost nothing. Each method has its own limits, which are named as in r²SCAN. These are outer bounds, which ignore antisites, the host's other compounds and any that the guest would form. A relaxation volume is by how much the defect would swell a free crystal, and directions are on the conventional cell's three axes.", "known_errors": "Against measurements, the main method's activation energies with equilibrium vacancies, taken at a pure element's chemical potential or midway between the two and not at these records' narrower limits, were 51% off on average (2.25 eV, and at worst 101% too high, for Mo in MoSi₂) for 10 cases in TiC, ZrC, NbC, NiAl, MoSi₂, TiSi₂, CoSi₂ and TiN, and 9 were too high. That misses our mark for the values. The other functionals erred alike. The cell's size and the search's limits explain a part. The rest, which wasn't tested, is probably that real samples are off stoichiometry, and diffuse by clusters of defects or along boundaries. So diffusion in a real film may be many decades faster. The barrier wasn't checked apart from the other terms. In tests, a final mesh 1.6 times as dense moved 9 barriers by 0.01 eV on average (0.4% of their size, and 0.03 eV at most), and 21 vacancies' formation energies by 0.03 eV on average (1.4% of their size, and 0.13 eV at most). Cells of twice the size moved 14 barriers by 0.09 eV on average (3.0% of their size, and 0.39 eV at most), and 12 vacancies' formation energies by 0.07 eV on average (2.3% of their size, and 0.29 eV at most). VASP in our DFT code's place moved 7 barriers by 0.01 eV on average (0.3% of their size, and 0.02 eV at most), and 4 vacancies' formation energies by 0.01 eV on average (0.3% of their size, and 0.02 eV at most). The search can miss a lower path or form. Of 53 routes that a test searched again, twice as hard and with other potentials, 4 ended with a saddle or a resting form over 0.1 eV lower, and 2 with one that much higher, by up to 23% of the barrier. Binding energies are less sure in proportion. The denser mesh moved 7 of them by 0.03 eV on average (9% of their size, and 0.06 eV at most), and the larger cells moved 10 by 0.04 eV (10%, and 0.14 eV at most).", "host": {"name": "Mo₃Al", "structure": "Cr₃Si type (A15)", "space_group": "Pm-3n (223)", "r²SCAN lattice constants, Å": [4.947, 4.947, 4.947], "r²SCAN bulk modulus, GPa": 235, "supercell": "128 sites, at least 13.99 Å from their images", "formation energy, eV per atom": {"r²SCAN": -0.26, "PBEsol": -0.24, "RPBE": -0.23, "optB86b-vdW": -0.23}, "r²SCAN mean Bader charges, e": {"Mo": -0.39, "Al": 1.18}, "r²SCAN chemical potentials, in eV from the pure elements'": {"Mo-rich": {"Mo": 0.0, "Al": -1.03}, "Al-rich": {"Mo": -0.34, "Al": 0.0}}}, "values": {"migration barrier, eV": {"r²SCAN": 5.17, "PBEsol": 5.0, "RPBE": 4.72, "optB86b-vdW": 4.84}, "vacancy's formation energy, eV": {"against pure Mo": {"r²SCAN": 3.36, "PBEsol": 3.35, "RPBE": 3.05, "optB86b-vdW": 3.2}, "Mo-rich": {"r²SCAN": 3.36, "PBEsol": 3.35, "RPBE": 3.05, "optB86b-vdW": 3.2}, "Al-rich": {"r²SCAN": 3.02, "PBEsol": 3.03, "RPBE": 2.74, "optB86b-vdW": 2.9}}, "activation energy with equilibrium vacancies, eV": {"Mo-rich": {"r²SCAN": 5.51, "PBEsol": 5.53, "RPBE": 5.0, "optB86b-vdW": 5.23}, "Al-rich": {"r²SCAN": 5.17, "PBEsol": 5.21, "RPBE": 4.72, "optB86b-vdW": 4.93}}, "binding energy of the lowest pair, eV": {"r²SCAN": 3.02, "PBEsol": 2.81, "RPBE": 2.77, "optB86b-vdW": 2.82}, "activation energy at a fixed concentration of vacancies, eV": {"r²SCAN": 2.15, "PBEsol": 2.19, "RPBE": 1.95, "optB86b-vdW": 2.03}, "r²SCAN binding energy of a pair 4.63 Å apart, partly with the quicker settings, eV": 0.03, "the path's highest hop that moves the guest": {"in which": "an atom of Mo moves 3.04 Å and the guest moves 1.21 Å", "its top over the lowest pair, eV": {"r²SCAN": 5.17, "PBEsol": 5.0, "RPBE": 4.72, "optB86b-vdW": 4.84}}, "directions": "That barrier is for travel in all three dimensions.", "agreement": "r²SCAN, PBEsol, RPBE and optB86b-vdW put the migration barrier from 4.72 to 5.17 eV, a spread of 9% of r²SCAN's value."}, "rates": {"about": "Each is log₁₀ of a rate in s⁻¹, as ν exp(−E/kT) with that functional's energy. ν is 4.8 THz, the frequency in a sine-shaped well of the limiting hop's r²SCAN height, length and mass. That leaves out the entropy and the number of equivalent hops, which can add two or more decades, and an error of 0.1 eV is 0.75 decades at 400 °C.", "one pair's passages over the highest saddle": {"100 °C": {"r²SCAN": -57.2, "PBEsol": -54.9, "RPBE": -51.1, "optB86b-vdW": -52.7}, "400 °C": {"r²SCAN": -26.1, "PBEsol": -24.8, "RPBE": -22.7, "optB86b-vdW": -23.6}, "800 °C": {"r²SCAN": -11.6, "PBEsol": -10.8, "RPBE": -9.5, "optB86b-vdW": -10.1}}}, "the lowest form, in r²SCAN": {"form": "The guest lies off the sites, 1.24 Å from the nearest. Empty sites: Mo (1.2 Å from the guest), Mo (1.2 Å from the guest).", "guest's nearest atoms' distances, Å": {"Al": [2.78, 2.78, 3.44, 3.44, 3.44, 3.44], "Mo": [2.9, 2.9, 2.9, 2.9, 3.6, 3.6]}, "guest's Bader charge, e": 0.84, "guest's Bader volume, Å³": 20.6, "guest's moment, μB": 0.0, "relaxation volume, Å³": 6.6, "atoms around the guest (x y z from it, Å)": "Al 0.00 0.00 2.78; Al 0.00 0.00 -2.78; Mo 0.00 -2.60 1.29; Mo 0.00 2.60 -1.29; Mo 0.00 -2.60 -1.29; Mo 0.00 2.60 1.29; Al -2.42 2.44 0.00; Al -2.42 -2.44 0.00; Al 2.42 -2.44 0.00; Al 2.42 2.44 0.00"}, "the highest saddle, in r²SCAN": {"on a hop in which": "an atom of Mo moves 3.04 Å and the guest moves 1.21 Å", "guest's nearest atoms' distances, Å": {"Mo": [2.8, 2.89, 2.99, 3.03, 3.03, 3.1, 3.22, 3.23, 3.28, 3.28], "Al": [2.83, 2.9, 2.99, 3.02]}, "guest's Bader charge, e": 0.71, "guest's Bader volume, Å³": 19.4, "guest's moment, μB": 0.04, "relaxation volume, Å³": 13.5, "atoms around the guest (x y z from it, Å)": "Mo 2.80 0.03 -0.03; Al -0.90 0.02 2.68; Mo -2.59 0.70 -1.07; Al -0.78 -0.02 -2.79; Mo -0.88 -2.55 -1.30; Al 1.63 -2.51 -0.03; Al 1.62 2.54 -0.02; Mo -0.91 2.62 1.21; Mo -0.86 -2.63 1.23; Mo -0.84 2.71 -1.25; Mo 1.61 -1.23 2.51; Mo 1.61 1.26 2.50; Mo 1.65 -1.22 -2.56; Mo 1.64 1.27 -2.54"}, "path": {"about": "Energies here are r²SCAN's with the quicker settings, over form A, which is the lowest with the final ones. These hops can be repeated without end, and each round advances the guest by 4.28 Å along [1 1 -1] on average.", "forms": {"A": {"energy, eV": 0.0, "form": "The guest lies off the sites, 1.24 Å from the nearest. Empty sites: Mo (1.2 Å from the guest), Mo (1.2 Å from the guest)."}, "B": {"energy, eV": 2.99, "form": "The guest is on a site of Mo, 0.05 Å from its centre. Empty site: Mo (4.6 Å from the guest)."}, "C": {"energy, eV": 2.43, "form": "The guest lies off the sites, 1.04 Å from the nearest. Empty or shared sites: Mo (1.0 Å from the guest), Al (1.7 Å from the guest). An atom of Al (3.7 Å from the guest) stands on a site of Mo."}, "D": {"energy, eV": 1.81, "form": "The guest lies off the sites, 1.2 Å from the nearest. Empty or shared sites: Mo (1.2 Å from the guest), Al (1.6 Å from the guest). An atom of Al (2.9 Å from the guest) stands on a site of Mo."}, "E": {"energy, eV": 2.2, "form": "The guest is on a site of Mo, 0.46 Å from its centre. Empty site: Mo (2.6 Å from the guest)."}}, "hops": [{"from": "A", "to": "B", "in which": "an atom of Mo moves 3.04 Å and the guest moves 1.21 Å", "top, eV": 5.14}, {"from": "B", "to": "C", "in which": "an atom of Al moves 2.55 Å", "top, eV": 3.51}, {"from": "C", "to": "D", "in which": "an atom of Mo moves 2.76 Å and the guest moves 1.58 Å", "top, eV": 4.87}, {"from": "D", "to": "E", "in which": "an atom of Al moves 3.23 Å", "top, eV": 4.27}, {"from": "E", "to": "E", "in which": "the guest moves 2.11 Å", "top, eV": 2.82}, {"from": "E", "to": "D", "in which": "an atom of Al moves 3.23 Å", "top, eV": 4.27}, {"from": "D", "to": "C", "in which": "an atom of Mo moves 2.76 Å and the guest moves 1.58 Å", "top, eV": 4.87}, {"from": "C", "to": "B", "in which": "an atom of Al moves 2.55 Å", "top, eV": 3.51}, {"from": "B", "to": "A", "in which": "an atom of Mo moves 3.04 Å and the guest moves 1.21 Å", "top, eV": 5.14}]}, "run_times": ["r²SCAN relaxation of the perfect supercell, in our DFT code (128 atoms): 73 s on 16 vCPUs (AMD EPYC).", "r²SCAN single points at the full cutoff, on the fine mesh with a search for lower electronic states, and on the coarse mesh, in our DFT code, 6 runs (127 to 128 atoms): 38 to 89 s each on one H100.", "single points in PBEsol, RPBE, optB86b-vdW, in our DFT code, 4 runs (127 to 128 atoms): 11 to 45 s each on one H100.", "relaxations of a reference crystal or molecule in each functional, in our DFT code, 8 runs (1 to 8 atoms): 5 to 47 s each on 8 vCPUs (AMD EPYC).", "a search for forms and paths with the learned potential PET-MAD-S 1.6, which only proposes structures (127 atoms): 1,785 s on 8 vCPUs (AMD EPYC).", "a stretch of the search for the lowest path, which is many r²SCAN relaxations and elastic bands, in our DFT code, 2 runs (127 atoms): 333 to 527 s each on one H100.", "a search for forms and paths with the learned potential PET-OMat-S 1.0, which only proposes structures (127 atoms): 623 s on 8 vCPUs (AMD EPYC).", "a search for single sites' forms with the learned potential PET-MAD-S 1.6, which only proposes structures, 2 runs (127 to 128 atoms): 103 to 300 s each on 4 vCPUs (AMD EPYC).", "r²SCAN relaxations of one site, in our DFT code, 2 runs (127 to 128 atoms): 233 to 239 s each on 8 vCPUs (AMD EPYC, AMD EPYC 9755)."]}